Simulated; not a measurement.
{"material": "amorphous SiO₂/largely crystalline HfO₂ with an oxide layer of 75% Ta and 25% Zr", "family": "dipole layers between amorphous silica and largely crystalline hafnia", "design": {"dopant": "Zr", "codopant": "Ta", "share": 75}, "added_cations_1e14_per_cm2": {"Ta": 5.44, "Zr": 1.81}, "method": "Learned potentials made this structure. NEP89 quenched the two films, and PET-MAD relaxed them, and then, with every mass set to 25 u, melted the middle of the stack at 5000 K, held it at 3200 K for 4.5 ps, cooled it to 1400 K in 9 ps and then to 100 K, and relaxed it. r²SCAN at 500 eV (PAW, Γ point, dipole correction) then relaxed it for up to 12 steps, towards 0.12 eV/Å. Atoms tagged 0 stayed where the potentials put them, and those tagged 2 moved as one body. The undoped stacks' and crystalline oxides' values were calculated beforehand in the DFT code, with the same PAW files. A threshold shift is the vacuum step of a blank, which is the same stack with a layer of HfO₂, less this stack's.", "check_against_measurements": "This method missed its check: for six elements, differences between mean shifts were 0.32 V off, where 0.25 was allowed and predicting no change gives 0.44. That supports a large change's direction, and not its size. The other quantities are unchecked. No measured shift was compared for Zr.", "limits": "There is no silicon channel, gate metal or fixed charge, and the layer was put at the interface by hand. The potentials have no explicit long-range electrostatics. PET-MAD's energies favour large dipoles more than r²SCAN's do, so it probably exaggerates differences between layers. The slab's free faces can set its gap. The melt's height is fixed by an assumed volume for each oxide, which the added thickness mostly repeats.", "note": "This is one small glass. Its step scatters from glass to glass by 0.6 to 1.2 V, depending on the layer, so only the mean of many is a prediction. A state's shares are as the DFT code divides it among the atoms, and another division would give other shares.", "zero_of_the_shifts": "The blank only adds HfO₂ to HfO₂, which should shift nothing, yet its vacuum step lies 0.26 ± 0.05 V from that of the stack with no layer, for an unknown cause. So the zero of these shifts is unsure by about that much, and those from the blank were mostly more negative than the measured ones. This layer's mean shift is negative from the blank and positive from the stack with no layer, so the calculation doesn't show which way it moves a threshold.", "threshold_shift_of_all_cells_V": {"mean": -0.092, "standard_error": 0.071, "cells": 126, "mean_from_the_stack_with_no_layer": 0.18}, "r2SCAN": {"vacuum_step_hafnia_less_silica_eV": -0.728, "slab_gap_eV": 3.535, "highest_filled_state_shares": {"O": 0.95, "Si": 0.0, "Hf": 0.05, "Ta": 0.0, "Zr": 0.0}, "lowest_empty_state_shares": {"O": 0.34, "Si": 0.01, "Hf": 0.09, "Ta": 0.52, "Zr": 0.04}, "threshold_shift_V": -0.864, "largest_force_left_eV_per_angstrom": 0.098, "dopants": {"Ta": {"effective_coordination_number": 4.45, "oxygen_bond_angstrom": 1.896, "share_of_its_oxygens_on_Si": 0.2, "share_of_its_oxygens_on_Hf": 0.56}, "Zr": {"effective_coordination_number": 5.19, "oxygen_bond_angstrom": 2.059, "share_of_its_oxygens_on_Si": 0.25, "share_of_its_oxygens_on_Hf": 0.42}}, "Si_O_Si_bridges": 43, "oxygens_on_one_Si": 10, "O_O_bonds": 0}, "structure_from_the_learned_potentials": {"cell_angstrom": [10.5, 10.5, 30.0], "elements": "O O O Si O Si O Si O O O Si Si O Si O Si O O Si O O O Si Si O O O Si Si O Si O Si O Si O Si O Si O O Si O Si O O O O Si O O O O O O O O O O Si O Si O Si O O O O O Si O O O O O Hf O Hf Hf Hf Hf O O O O Hf O O Hf O O Hf O O Hf O O Hf O O O Hf O O O O Hf O Hf Hf O O O Hf O Hf O Hf O Hf O O Hf O O O O O O O O O O Hf Hf O Hf O Hf O O Hf O Ta O Ta Ta O O Ta O O Ta O O O O O O O Zr O O O Zr O O Ta O O", "tags": "000101100101110000010110110111000110101010011011010010101100001101010001111121112211212122222212221121112121221222111212111222212112112122122112111111111111111111111111111", "positions_angstrom": [[5.747, 2.725, 7.841], [1.735, 3.892, 5.872], [0.318, 4.396, 8.019], [6.251, 3.024, 9.354], [6.294, 5.914, 7.701], [3.897, 2.415, 11.315], [0.696, 3.981, 10.565], [0.259, 4.372, 6.392], [9.318, 0.576, 5.611], [7.43, 5.988, 12.746], [5.131, 6.697, 5.605], [9.778, 7.552, 10.995], [0.468, 5.162, 9.48], [0.625, 2.256, 12.474], [8.843, 1.992, 6.271], [10.344, 5.91, 5.988], [7.461, 5.685, 8.803], [9.013, 8.357, 6.251], [1.593, 8.544, 7.975], [6.936, 8.974, 10.955], [6.5, 4.325, 5.65], [5.915, 9.154, 9.68], [0.558, 8.306, 10.334], [5.953, 2.95, 6.252], [1.798, 7.846, 9.423], [6.11, 8.032, 11.962], [3.918, 0.04, 8.838], [9.521, 4.28, 12.797], [7.184, 1.832, 14.696], [4.388, 8.997, 9.145], [9.634, 3.344, 5.781], [9.035, 6.769, 6.453], [1.346, 0.962, 8.643], [0.432, 3.84, 12.193], [4.988, 1.369, 12.138], [6.416, 5.857, 6.072], [9.799, 6.062, 10.267], [2.049, 9.017, 6.492], [6.962, 1.955, 10.351], [10.226, 0.905, 8.674], [6.818, 6.286, 10.172], [4.352, 7.884, 7.944], [3.193, 3.701, 6.6], [1.722, 6.216, 9.319], [6.296, 6.43, 11.73], [0.735, 9.336, 5.635], [3.192, 8.383, 10.105], [3.541, 3.507, 12.411], [9.304, 1.963, 7.84], [6.678, 1.363, 11.828], [8.743, 6.346, 8.025], [9.842, 10.011, 7.947], [8.259, 2.403, 15.724], [4.4, 3.028, 5.687], [8.426, 8.384, 10.625], [3.531, 5.275, 7.081], [4.784, 3.141, 10.139], [2.567, 1.515, 10.959], [7.236, 1.981, 5.936], [2.794, 10.474, 6.6], [9.833, 9.723, 6.347], [7.792, 6.409, 5.497], [0.969, 1.125, 11.368], [7.351, 2.131, 13.078], [3.943, 6.858, 6.708], [10.188, 1.102, 10.299], [7.516, 4.09, 9.12], [10.107, 7.501, 12.609], [2.828, 7.73, 5.894], [3.059, 2.506, 7.723], [2.815, 0.906, 7.952], [7.173, 10.352, 11.749], [9.534, 5.638, 20.474], [10.47, 8.967, 18.226], [3.124, 1.949, 15.354], [0.086, 0.942, 16.69], [0.429, 5.624, 24.072], [5.87, 5.678, 20.405], [5.9, 4.166, 18.933], [0.288, 3.981, 20.131], [2.18, 8.289, 22.968], [7.428, 5.625, 24.072], [7.941, 5.311, 15.419], [0.602, 8.983, 14.943], [7.43, 6.878, 22.489], [6.909, 10.333, 20.018], [9.178, 8.288, 22.971], [10.27, 3.411, 18.32], [7.427, 4.154, 22.685], [5.676, 3.038, 22.974], [0.428, 9.404, 22.685], [9.177, 4.477, 24.5], [7.43, 0.373, 24.078], [7.426, 1.627, 22.497], [7.432, 7.857, 18.663], [0.428, 0.372, 24.079], [5.683, 9.726, 24.5], [2.178, 4.475, 24.502], [9.05, 2.045, 17.537], [4.034, 0.3, 19.972], [7.431, 9.406, 22.681], [5.606, 8.134, 20.901], [7.682, 6.557, 20.259], [2.514, 9.945, 17.085], [5.673, 1.67, 24.451], [5.745, 2.745, 20.722], [2.177, 6.918, 24.44], [0.544, 7.115, 20.261], [5.678, 6.92, 24.442], [3.927, 5.625, 24.07], [4.212, 0.797, 14.324], [3.925, 4.152, 22.682], [9.176, 9.724, 24.503], [9.18, 1.668, 24.451], [4.083, 3.464, 16.293], [5.518, 4.866, 17.072], [8.658, 9.461, 19.047], [2.176, 1.665, 24.453], [7.11, 6.294, 16.831], [5.676, 4.479, 24.496], [3.785, 2.362, 20.079], [0.523, 6.378, 18.318], [4.857, 9.802, 15.419], [2.176, 3.035, 22.977], [0.428, 6.877, 22.487], [3.929, 6.878, 22.487], [2.181, 9.723, 24.498], [4.45, 2.596, 18.144], [9.181, 6.918, 24.444], [3.945, 4.472, 19.682], [1.772, 5.513, 20.44], [0.428, 1.625, 22.495], [5.637, 7.576, 16.256], [1.971, 2.843, 20.732], [9.176, 3.037, 22.976], [3.786, 6.376, 20.43], [3.925, 1.626, 22.495], [5.681, 8.289, 22.968], [9.184, 8.226, 20.692], [3.93, 0.372, 24.078], [3.933, 9.405, 22.684], [3.855, 4.969, 14.737], [7.645, 1.751, 20.389], [0.428, 4.152, 22.685], [1.472, 8.79, 13.262], [2.375, 4.314, 16.943], [3.307, 5.354, 13.063], [6.816, 9.418, 16.13], [2.533, 7.229, 13.082], [8.015, 10.376, 17.283], [1.296, 5.813, 16.736], [0.888, 10.157, 12.062], [9.198, 0.886, 19.346], [5.217, 9.456, 19.595], [4.831, 5.79, 11.972], [9.147, 3.008, 20.908], [7.173, 0.174, 14.734], [1.47, 4.849, 12.909], [5.635, 2.257, 15.066], [7.596, 5.332, 18.579], [2.434, 7.234, 16.33], [3.946, 8.432, 16.866], [2.868, 9.923, 13.658], [2.253, 7.985, 20.83], [0.12, 5.823, 15.335], [9.055, 5.835, 13.888], [8.03, 8.033, 15.877], [5.531, 9.707, 17.745], [0.751, 9.767, 16.703], [7.337, 2.64, 18.61], [4.095, 7.806, 18.847]]}, "structure_after_r2SCAN": {"cell_angstrom": [10.5, 10.5, 30.0], "elements": "O O O Si O Si O Si O O O Si Si O Si O Si O O Si O O O Si Si O O O Si Si O Si O Si O Si O Si O Si O O Si O Si O O O O Si O O O O O O O O O O Si O Si O Si O O O O O Si O O O O O Hf O Hf Hf Hf Hf O O O O Hf O O Hf O O Hf O O Hf O O Hf O O O Hf O O O O Hf O Hf Hf O O O Hf O Hf O Hf O Hf O O Hf O O O O O O O O O O Hf Hf O Hf O Hf O O Hf O Ta O Ta Ta O O Ta O O Ta O O O O O O O Zr O O O Zr O O Ta O O", "tags": "000101100101110000010110110111000110101010011011010010101100001101010001111121112211212122222212221121112121221222111212111222212112112122122112111111111111111111111111111", "positions_angstrom": [[5.747, 2.725, 7.841], [1.735, 3.892, 5.872], [0.318, 4.396, 8.019], [6.266, 3.024, 9.332], [6.294, 5.914, 7.701], [3.943, 2.401, 11.294], [0.72, 3.97, 10.519], [0.259, 4.372, 6.392], [9.318, 0.576, 5.611], [7.368, 5.936, 12.781], [5.131, 6.697, 5.605], [9.812, 7.557, 10.955], [0.497, 5.164, 9.464], [0.59, 2.288, 12.455], [8.843, 1.992, 6.271], [10.344, 5.91, 5.988], [7.461, 5.685, 8.803], [9.013, 8.357, 6.251], [1.593, 8.544, 7.975], [6.979, 8.937, 10.889], [6.5, 4.325, 5.65], [5.934, 9.133, 9.639], [0.608, 8.317, 10.333], [5.953, 2.95, 6.252], [1.83, 7.84, 9.413], [6.168, 8.03, 11.937], [3.918, 0.04, 8.838], [9.564, 4.443, 12.705], [7.33, 1.736, 14.487], [4.4, 8.999, 9.136], [9.634, 3.344, 5.781], [9.035, 6.769, 6.453], [1.346, 0.962, 8.643], [0.432, 3.873, 12.147], [5.052, 1.297, 12.014], [6.416, 5.857, 6.072], [9.841, 6.074, 10.233], [2.049, 9.017, 6.492], [6.985, 1.874, 10.204], [10.226, 0.905, 8.674], [6.858, 6.296, 10.167], [4.352, 7.884, 7.944], [3.193, 3.701, 6.6], [1.757, 6.213, 9.299], [6.311, 6.421, 11.716], [0.735, 9.336, 5.635], [3.216, 8.379, 10.099], [3.698, 3.452, 12.449], [9.304, 1.963, 7.84], [6.74, 1.318, 11.692], [8.743, 6.346, 8.025], [9.842, 10.011, 7.947], [8.472, 2.252, 15.459], [4.4, 3.028, 5.687], [8.462, 8.36, 10.538], [3.531, 5.275, 7.081], [4.819, 3.15, 10.126], [2.578, 1.555, 10.949], [7.236, 1.981, 5.936], [2.794, 10.474, 6.6], [9.833, 9.723, 6.347], [7.792, 6.409, 5.497], [0.969, 1.165, 11.36], [7.444, 2.127, 12.886], [3.943, 6.858, 6.708], [10.182, 1.122, 10.29], [7.516, 4.09, 9.12], [10.118, 7.538, 12.559], [2.828, 7.73, 5.894], [3.059, 2.506, 7.723], [2.815, 0.906, 7.952], [7.247, 10.318, 11.648], [9.666, 5.663, 20.229], [10.739, 8.877, 18.156], [3.267, 1.843, 15.174], [0.342, 0.875, 16.604], [0.565, 5.652, 23.734], [5.965, 5.679, 20.12], [6.03, 4.092, 18.715], [0.42, 4.045, 19.825], [2.316, 8.317, 22.629], [7.564, 5.653, 23.734], [8.176, 5.052, 15.396], [0.704, 8.935, 14.86], [7.566, 6.905, 22.15], [7.071, 10.294, 19.632], [9.314, 8.316, 22.632], [10.446, 3.465, 17.981], [7.563, 4.181, 22.346], [5.811, 3.065, 22.636], [0.564, 9.431, 22.346], [9.313, 4.505, 24.161], [7.566, 0.4, 23.74], [7.562, 1.654, 22.158], [7.675, 7.721, 18.285], [0.564, 0.4, 23.74], [5.819, 9.753, 24.161], [2.314, 4.503, 24.163], [9.277, 2.059, 17.276], [4.172, 0.269, 19.616], [7.567, 9.434, 22.342], [5.822, 8.166, 20.56], [7.806, 6.531, 19.993], [2.773, 9.859, 16.858], [5.809, 1.697, 24.112], [5.9, 2.706, 20.417], [2.312, 6.945, 24.101], [0.661, 7.186, 19.935], [5.814, 6.948, 24.103], [4.063, 5.653, 23.732], [4.358, 0.7, 14.152], [4.061, 4.18, 22.343], [9.312, 9.752, 24.164], [9.316, 1.695, 24.112], [4.207, 3.368, 16.101], [5.671, 4.771, 16.839], [8.792, 9.403, 18.73], [2.312, 1.693, 24.114], [7.25, 6.13, 16.658], [5.812, 4.507, 24.158], [3.895, 2.316, 19.824], [0.548, 6.246, 18.071], [5.047, 9.618, 15.103], [2.312, 3.062, 22.638], [0.564, 6.904, 22.148], [4.064, 6.905, 22.148], [2.317, 9.751, 24.159], [4.611, 2.524, 17.902], [9.317, 6.946, 24.106], [4.067, 4.414, 19.408], [1.912, 5.556, 20.121], [0.564, 1.653, 22.156], [5.829, 7.428, 15.979], [2.083, 2.862, 20.409], [9.312, 3.065, 22.637], [3.892, 6.334, 20.125], [4.061, 1.654, 22.156], [5.817, 8.317, 22.629], [9.279, 8.229, 20.399], [4.066, 0.4, 23.739], [4.069, 9.433, 22.345], [3.934, 4.988, 14.66], [7.8, 1.698, 20.059], [0.564, 4.18, 22.346], [1.513, 8.772, 13.16], [2.496, 4.182, 16.775], [3.369, 5.337, 12.989], [7.026, 9.198, 15.741], [2.564, 7.206, 12.992], [8.305, 10.057, 16.864], [1.402, 5.671, 16.542], [0.912, 10.196, 12.031], [9.344, 0.834, 18.995], [5.348, 9.42, 19.232], [4.829, 5.803, 11.837], [9.291, 2.996, 20.552], [7.314, 0.078, 14.447], [1.577, 4.791, 12.809], [5.793, 2.141, 14.909], [7.738, 5.208, 18.407], [2.521, 7.14, 16.229], [4.128, 8.295, 16.538], [2.942, 9.876, 13.541], [2.389, 8.011, 20.488], [0.278, 5.752, 15.112], [9.05, 5.955, 13.894], [8.168, 7.76, 15.289], [5.77, 9.58, 17.396], [0.985, 9.695, 16.607], [7.502, 2.569, 18.289], [4.279, 7.754, 18.537]]}, "run_times": ["melt and quench of 2 cells with the learned potential PET-MAD, 64 runs (171 atoms): 2,105 to 7,622 s each on 4 vCPUs (AMD EPYC, Intel Xeon).", "r²SCAN relaxation, 127 runs (171 atoms): 131 to 678 s each on 16 vCPUs (AMD EPYC, Intel Xeon).", "HSE06 single point, 4 runs (171 atoms): 549 to 724 s each on 16 vCPUs (AMD EPYC)."]}